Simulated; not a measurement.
{"formula": "UVP", "space_group": "Pnma", "property": "plasma frequency and Fermi velocity", "method": {"name": "r²SCAN", "program": "The DFT code and BoltzTraP2 26.3.1", "known_error": "In our tests on 28 metals, its plasma frequencies missed the measured ones by 13% in the median and were mostly too high, most of all in the magnets Fe and FeSn, at 1.7 and 2.6 times the measured."}, "notes": ["BoltzTraP2 interpolated the bands from 475 irreducible k-points. The sums over the Fermi surface are at 300 K, without spin–orbit coupling. The plasma frequency is Drude's, unscreened. All electrons are taken to have one mean free path λ, which isn't calculated. Correlations that make electrons heavier are left out.", "In reality an actinide's 5f bands are much changed by spin–orbit coupling and by correlation, which are left out, so these figures are only a rough guide wherever those bands reach the Fermi level.", "These are the figures of the magnetic order that is given, and can change much with that order.", "The remaining notes are on the crystal's structure and ground state.", "A partly filled 5f shell has several states in r²SCAN, and a calculation can end in one that is up to 0.1 eV per atom above the lowest, with another gap and another ranking of the magnetic orders. In our tests, r²SCAN's volumes for metals with moments on uranium ran from 4% too small to 7% too large.", "DFT can miss strong correlation in the 5f bands of uranium, so the real states at the Fermi level may be quite different.", "r²SCAN can give a metal moments that are too large, or that the real one lacks, and can choose the wrong order."], "caution": "The crystal's structure or ground state is in some doubt; see the notes after the results.", "structure": {"cell": {"a": 7.269, "b": 3.486, "c": 7.562}, "sites": [["U", "4c", 0.0168, 0.25, 0.1268], ["V", "4c", 0.1254, 0.25, 0.5676], ["P", "4c", 0.2985, 0.25, 0.8581]], "relaxed_in": "r²SCAN", "starting_structure": "a calculated one from the Alexandria database"}, "values": {"plasma_frequency_eV": 2.45, "rms_fermi_velocity_1e5_m_per_s": 2.07, "resistivity_times_mean_free_path_1e-16_ohm_m2": 18.2, "lowest_plasma_frequency_eV": 1.79, "highest_plasma_frequency_eV": 3.04, "resistivity_times_mean_free_path_along_best_axis_1e-16_ohm_m2": 12.1, "resistivity_times_mean_free_path_along_worst_axis_1e-16_ohm_m2": 33.3, "spin_polarisation_of_current_percent": -2}, "ground_state": {"method": "r²SCAN", "program": "dft", "energy_above_hull_meV_per_atom": 73, "magnetic_order": "ferromagnetic", "kind_of_order_is_decided_in_this_method": false}, "notes_on_the_results": {"notes": ["The plasma frequency is 3.04 eV along b, 2.35 along c and 1.79 along a, with a root mean square of 2.45.", "The resistivity times λ is 12.1 × 10⁻¹⁶ Ω m² along b, 19.4 along c and 33.3 along a, with a harmonic mean of 18.2.", "The mean plasma frequency is 1.72 eV for the majority spin and 1.74 eV for the minority spin, which add in squares. In these sums the two spins have 0.37 and 0.49 states per eV and atom, with root-mean-square velocities of 2.22 and 1.95 × 10⁵ m/s. With one relaxation time, the current's spin polarisation is 2%, in favour of the minority spin.", "The remaining notes are on the crystal's structure and ground state.", "The ground state's moments on uranium are the spins alone, without the orbital moments that spin–orbit coupling brings. The real moments on uranium, and their order, may be quite different, and in many such metals they vanish.", "The magnetic order is undecided, since the lowest states are too close to rank with confidence."]}, "run_times": {"this_property": ["r²SCAN single point with band energies, 5 runs (12 atoms, 500 k-points, spin-polarised): from 16 s (bands at 81 k-points) to 48 s (bands at 475 k-points) on 16 vCPUs, summing to 2.2 min.", "BoltzTraP2, band interpolation and Boltzmann transport, 3 runs (12 atoms, 21 bands): from 7 s (81 irreducible k-points) to 8 s (196 irreducible k-points) on 4 vCPUs (AMD EPYC), summing to 22 s.", "Together these used 37 vCPU-minutes."]}}